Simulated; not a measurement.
{"formula": "NaCa2PuBr8", "space_group": "P2/m", "property": "band gap", "method": {"name": "HSE06, without phonons or spin–orbit coupling", "program": "dft", "known_error": "We have no test on such magnets, and in our tests on four magnetic dioxides of actinides HSE06 missed the measured gap by 0.3 eV on average."}, "notes": ["The least direct gap is taken within one spin.", "Spin–orbit coupling, which is left out, splits a partly filled f shell, and may change this gap markedly.", "Coordinates of k are in the reciprocal axes of the conventional cell.", "The remaining notes are on the crystal's structure and ground state.", "A partly filled 5f shell has several states in r²SCAN, and a calculation can end in one that is up to 0.1 eV per atom above the lowest, with another gap and another ranking of the magnetic orders.", "r²SCAN puts the filled 5f levels of plutonium too high and the empty ones too low, so the real gap may be much wider than r²SCAN's, as it was by 1.5 to 2 eV in our tests of three dioxides.", "r²SCAN+rVV10 can choose the wrong magnetic order, or give one to a crystal that really has none."], "caution": "The crystal's structure or ground state is in some doubt; see the notes after the results.", "structure": {"cell": {"a": 6.505, "b": 8.665, "c": 6.89, "beta": 90.1}, "sites": [["Na", "1a", 0, 0, 0], ["Ca", "2l", 0.5, 0.2389, 0.5], ["Pu", "1b", 0, 0.5, 0], ["Br", "2m", 0.2566, 0, 0.3418], ["Br", "2n", 0.2567, 0.5, 0.3455], ["Br", "4o", 0.2451, 0.2554, 0.8439]], "relaxed_in": "r²SCAN+rVV10", "starting_structure": "a calculated one from the Alexandria database"}, "values": {"band_gap_eV": 3.38, "gap_type": "indirect", "valence_top_at": "Γ", "conduction_bottom_at": "zone-boundary point k = (0.5, 0.5, −0.5)", "least_direct_gap_eV": 3.43, "least_direct_gap_at": "Γ", "band_gap_with_spin_orbit_eV": null}, "ground_state": {"method": "r²SCAN+rVV10", "program": "dft", "energy_above_hull_meV_per_atom": 32, "band_gap_eV": 1.11, "band_gap_with_spin_orbit_eV": 0.89, "magnetic_order": "ferromagnetic", "kind_of_order_is_decided_in_this_method": false}, "notes_on_the_results": {"notes": ["Both edges belong to the majority spin.", "HSE06 with spin–orbit coupling isn't set up here for magnets. The change that the coupling makes in r²SCAN+rVV10 would leave a gap of 3.16 eV, but what it does to this partly filled shell there needn't hold in HSE06.", "The remaining notes are on the crystal's structure and ground state.", "The ground state's moments on plutonium are the spins alone, without the orbital moments that spin–orbit coupling brings. The real moments on plutonium, and their order, may be quite different, or they may vanish.", "The magnetic order is undecided, since the lowest states are too close to rank with confidence."]}, "run_times": {"this_property": ["HSE06 single point with band energies, 2 runs (12 atoms, 24 k-points, bands at 5 k-points, spin-polarised): 6.3 to 33 min each on 16 vCPUs (Intel Xeon).", "PBEsol+U single point, 2 runs (12 atoms, 8 k-points, spin-polarised): 26 to 37 s each on 4 vCPUs (Intel Xeon).", "PBEsol+U search for the lowest filling of the orbitals (12 atoms, 8 k-points, spin-polarised, light settings): 2.2 min on 4 vCPUs (Intel Xeon).", "Together these used 11 vCPU-hours."]}}